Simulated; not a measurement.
{"property": "cleavage", "host": "TiSi", "host_structure": "FeB-type", "plane": "(0 1 1)", "series": ["The cleavage of FeB-type TiSi", "The cleavage of FeB-type crystals on (0 1 1)"], "definition": "The work of separation is the energy to part the crystal at a cut, per unit area, and so is the sum of the two new faces' energies. The rigid one moves the two sides apart with no atom relaxed, and the traction is its slope with the opening. The cut is the one with the lowest relaxed work that was found in the plane's own cell, and the lowest work also counts any wider cell that was searched. Griffith's toughness is the stress intensity at which a sharp mode-I crack on this plane releases the lowest work, by anisotropic elasticity in plane strain. It is given as a range over the directions of the crack's front. It leaves out lattice trapping and plastic flow, so a ductile metal's real toughness is far higher. The z axis is the plane's normal, so a slab's upper face is (0 1 1).", "method": "r²SCAN in VASP 6.6.1 (a patched build), on 48 atoms that are 17.6 Å thick, in a cell of 6.17 × 6.51 Å, with about 12.5 Å of vacuum once they're apart. The learned potential PET-MAD ranked 21 cuts of the plane's own cell, and searched the lowest for other forms, in 132 relaxations from shakes and bursts of heat. No wider cell was searched. r²SCAN then relaxed the starts that are listed, and every value and structure here is DFT's. No atom was added or removed, and a reconstruction of a longer period would be missed. Proposed forms in which a layer peels off were left out, since in a metastable crystal they begin another phase. So were clean faces on which the search's heat or hard shakes had put an atom on another element's site, or sunk one metal below another, which takes diffusion. The slab's middle, with 12 of its atoms, was held as in the crystal. The rest was relaxed on 12 k-points, and the energy is on 36 k-points, with Methfessel–Paxton smearing of 0.2 eV and, where its faces differ, a dipole correction. A relaxation had that only if the slab has a gap and its two vacuum levels differ by over 1 eV. The closed cell has the same points in the plane, and its cut was opened by lengthening its third vector, with fewer points along that as it opens, which can move the curve's tail by up to 3% of the work. All values are from plane waves to 600 eV and the PAW datasets Ti_sv_GW and Si. Stresses were corrected for the basis's Pulay stress. Moments, parallel on each face, were tried on any d elements among the atoms that lose bonds. A magnetic state is given if it's over 4 meV lower, so where moments are just setting in, a traction can be too high by a few per cent of the peak. PBEsol, RPBE and r²SCAN+rVV10 repeated the key energies, and the traction at r²SCAN's peak, as single points on its structures, strained to their own lattices, but for r²SCAN+rVV10, which is on r²SCAN's. The other functionals had the starting moments of r²SCAN's magnetic states, and tried no others. Bader's charges are from critic2. Neighbours are listed out to 3.02 Å, or to 1.22 times the nearest one's distance if that is more, and gaps are those on the k-mesh. There is no spin–orbit coupling, zero-point motion or temperature.", "known_errors": "The main method missed its check against published measurements, most of them taken from abstracts or at second hand: Griffith's toughness was off by 64% (1.3 MPa√m) at the median of 12 measured planes of metallic crystals, and too low in 9, as plastic flow adds to the real one, and the order was right in 60% of the pairs whose measurements differ by over 30%. The plane of lowest toughness was one that is seen to cleave most readily in 36 of 47 crystals. In a sample of planes, a finer k-mesh or a thicker slab moved the work by under 1%, but by 3% where a face reconstructs deeply. Single points in a second code, our DFT code, on the same structures gave most works within 2%, and all within about 4%. With dispersion a slab still attracts its images: twice the vacuum raised such functionals' works by up to 0.013 J/m², which is 3% of a layered crystal's. A harder search of the wider cells was then added wherever a wider form competes, except in metallic elements, but such a plane may have a still lower one. The traction is that of the cut of the lowest rigid work, and on the learned potential another cut's peak is over 10% lower in 4% of planes.", "doubts": ["Some of these results are doubtful; see the notes after them."], "rigid_work_of_separation_J_per_m2": {"r2SCAN": 4.51, "PBEsol": 4.93, "RPBE": 3.98, "r2SCAN+rVV10": 4.97}, "relaxed_work_of_separation_J_per_m2": {"r2SCAN": 4.35, "PBEsol": 4.8, "RPBE": 3.83, "r2SCAN+rVV10": 4.81}, "agreement_on_the_lowest_work": "The methods span 0.98 J/m², or 22% of their mean size.", "peak_traction_GPa": {"r2SCAN": 33.2, "PBEsol": 34.3, "RPBE": 29.8, "r2SCAN+rVV10": 34.1}, "agreement_on_the_traction": "The methods span 4.5 GPa, or 14% of their mean size.", "opening_at_the_peak_r2SCAN_ang": 0.65, "Griffith_toughness_r2SCAN_MPa_sqrt_m": [1.09, 1.1], "stiffness_along_the_normal_r2SCAN_GPa": 288, "cut": {"bonds_broken_in_the_cell": "2 Si–Si of 2.39 Å, 4 Ti–Si of 2.56 Å, 8 Ti–Si of 2.57 Å", "outermost_atoms": "2 Si on both faces", "gap_between_its_atomic_planes_ang": 0.62, "bonds_broken_per_nm2": 34.9, "rigid_work_per_broken_bond_r2SCAN_eV": 0.81}, "perfect_crystal_r2SCAN": {"space_group": "Pnma (62)", "conventional_cell_to_which_the_indices_refer": {"a_ang": 6.508, "b_ang": 3.632, "c_ang": 4.989}, "atoms": [{"element": "Si", "neighbours_ang": "2 Si at 2.389, 1 Ti at 2.562, 4 Ti at 2.574, 1 Ti at 2.715, 1 Ti at 2.755", "bader_charge_e": -1.22}, {"element": "Ti", "neighbours_ang": "1 Si at 2.562, 4 Si at 2.574, 1 Si at 2.715, 1 Si at 2.755", "bader_charge_e": 1.22}]}, "rigid_opening_r2SCAN": {"columns": ["opening_ang", "energy_J_per_m2", "traction_GPa", "largest_moment_muB"], "rows": ["0 | 0.0 | 0.03 | –", "0.15 | 0.123 | 15.3 | –", "0.3 | 0.433 | 25.2 | –", "0.45 | 0.86 | 30.9 | –", "0.6 | 1.344 | 33.1 | –", "0.65 | 1.511 | 33.2 | –", "0.8 | 2.005 | 32.2 | –", "1.05 | 2.751 | 26.8 | –", "1.4 | 3.519 | 17.1 | –", "1.9 | 4.077 | 6.11 | 0.4", "2.6 | 4.315 | 2.05 | 0.49", "3.6 | 4.445 | 0.71 | 0.49", "apart | 4.508 | – | 0.49"]}, "starts_on_the_coarser_mesh_r2SCAN": [{"start": "the rigid cut", "work_J_per_m2": 4.44}, {"start": "the rigid cut", "cut": {"bonds_broken_in_the_cell": "2 Si–Si of 2.39 Å, 8 Ti–Si of 2.57 Å, 4 Ti–Si of 2.72 Å", "outermost_atoms": "2 Ti on both faces", "gap_between_its_atomic_planes_ang": 0.71}, "work_J_per_m2": 4.44}, {"start": "the rigid cut", "cut": {"bonds_broken_in_the_cell": "2 Si–Si of 2.39 Å, 2 Ti–Si of 2.56 Å, 8 Ti–Si of 2.57 Å, 2 Ti–Si of 2.72 Å, 2 Ti–Si of 2.76 Å", "outermost_atoms": "1 Si on both faces", "shape": "the sides interlock by 0.62 Å"}, "work_J_per_m2": 4.81}, {"start": "a trial of moments", "work_J_per_m2": 4.35, "ended": "as the one given"}, {"start": "a trial of moments", "cut": {"bonds_broken_in_the_cell": "2 Si–Si of 2.39 Å, 8 Ti–Si of 2.57 Å, 4 Ti–Si of 2.72 Å", "outermost_atoms": "2 Ti on both faces", "gap_between_its_atomic_planes_ang": 0.71}, "work_J_per_m2": 4.44}, {"start": "a shake of the best", "work_J_per_m2": 4.35}], "relaxed_slab_r2SCAN": {"work_function_eV": 4.6, "moment_muB_per_cell": 3.43, "outermost_atoms_of_either_face": [{"element": "Si", "depth_ang": 0.0, "moved_outwards_ang": -0.04, "moved_sideways_ang": 0.15, "neighbours_ang": "1 Si at 2.336, 2 Ti at 2.618, 1 Ti at 2.634, 1 Ti at 2.654", "bader_charge_e": -0.94, "moment_muB": -0.03}, {"element": "Ti", "depth_ang": 0.85, "moved_outwards_ang": -0.09, "moved_sideways_ang": 0.05, "neighbours_ang": "2 Si at 2.535, 2 Si at 2.618, 1 Si at 2.671", "bader_charge_e": 1.16, "moment_muB": 0.43}, {"element": "Ti", "depth_ang": 1.46, "moved_outwards_ang": 0.02, "moved_sideways_ang": 0.01, "neighbours_ang": "2 Si at 2.562, 1 Si at 2.574, 1 Si at 2.634, 1 Si at 2.654, 1 Si at 2.732", "bader_charge_e": 1.21, "moment_muB": 0.18}, {"element": "Si", "depth_ang": 2.29, "moved_outwards_ang": -0.02, "moved_sideways_ang": 0.03, "neighbours_ang": "1 Si at 2.336, 1 Si at 2.392, 1 Ti at 2.536, 2 Ti at 2.556, 2 Ti at 2.573, 1 Ti at 2.671, 1 Ti at 2.732", "bader_charge_e": -1.35, "moment_muB": 0.0}], "structure": {"cell_ang": [[6.171, 0.0, 0.0], [0.0, 6.508, 0.0], [0.0, 0.0, 29.5]], "atoms_ang": ["Si -0.061 6.325 6.292", "Si 3.024 3.437 6.292", "Ti -2.127 1.184 7.145", "Ti 0.959 2.070 7.145", "Ti 1.904 5.351 7.750", "Ti -1.182 4.411 7.750", "Si -0.077 0.258 8.586", "Si -3.163 2.995 8.586", "Si -2.322 6.201 9.186", "Si 0.763 3.561 9.186", "Ti -4.294 1.149 9.974", "Ti -1.209 2.105 9.974", "Ti -0.236 5.357 10.712", "Ti -3.322 4.404 10.712", "Si -2.216 0.286 11.505", "Si -5.301 2.968 11.505", "Si -4.452 6.227 12.124", "Si -1.366 3.534 12.124", "Ti -6.430 1.145 12.925", "Ti -3.345 2.109 12.925", "Ti -2.364 5.363 13.639", "Ti -5.449 4.399 13.639", "Si -4.348 0.286 14.441", "Si -7.434 2.968 14.441", "Si -6.584 6.222 15.059", "Si -3.498 3.540 15.059", "Ti -8.568 1.145 15.861", "Ti -5.483 2.109 15.861", "Ti -4.502 5.363 16.575", "Ti -7.587 4.399 16.575", "Si -6.480 0.281 17.376", "Si -9.566 2.973 17.376", "Si -8.716 6.221 17.995", "Si -5.631 3.540 17.995", "Ti -10.696 1.151 18.788", "Ti -7.610 2.103 18.788", "Ti -6.638 5.359 19.525", "Ti -9.723 4.403 19.525", "Si -8.610 0.307 20.314", "Si -11.695 2.947 20.314", "Si -10.855 6.249 20.914", "Si -7.769 3.512 20.914", "Ti -12.836 1.157 21.749", "Ti -9.750 2.097 21.749", "Ti -8.805 5.324 22.354", "Ti -11.890 4.437 22.354", "Si -10.871 0.183 23.208", "Si -13.956 3.071 23.208"]}}, "notes_on_the_results": {"doubts": ["From either of two starts, a single point for PBEsol's value kept under half the moments of the state that it repeats, so it may be another magnetic state's.", "From either of two starts, a single point for RPBE's value kept under half the moments of the state that it repeats, so it may be another magnetic state's.", "r²SCAN gave the host's atoms at the faces moments of up to 0.49 μB, though the crystal isn't a magnet. It tends to overstate metals' magnetism."]}, "run_times": ["r²SCAN relaxation of the crystal, in VASP (8 atoms): 1,008 s on 32 vCPUs (AMD EPYC).", "a search of cuts and their faces on the learned potential PET-MAD (48 atoms): 411 s on 16 vCPUs (Intel Xeon).", "r²SCAN relaxation of a slab, in VASP, 5 runs (48 atoms): 2,600 to 7,918 s each on 32 vCPUs (AMD EPYC, Intel Xeon).", "r²SCAN relaxation of a slab, from a shake, in VASP (48 atoms): 3,494 s on 32 vCPUs (AMD EPYC).", "r²SCAN single point of a slab, in VASP, 5 runs (48 atoms): 780 to 7,174 s each on 32 vCPUs (AMD EPYC, Intel Xeon).", "r²SCAN single point of the closed cell, in VASP (48 atoms): 1,492 s on 32 vCPUs (Intel Xeon).", "r²SCAN single point of a partly opened cut, in VASP, 11 runs (48 atoms): 1,259 to 11,100 s each on 32 vCPUs (AMD EPYC).", "PBEsol relaxation of the crystal, in VASP (8 atoms): 126 s on 32 vCPUs (AMD EPYC).", "PBEsol single point of the closed cell, in VASP (48 atoms): 917 s on 32 vCPUs (AMD EPYC).", "PBEsol single point of a slab, in VASP, 4 runs (48 atoms): 3,172 to 8,287 s each on 32 vCPUs (AMD EPYC, Intel Xeon).", "PBEsol single point of a partly opened cut, in VASP (48 atoms): 973 s on 32 vCPUs (AMD EPYC).", "RPBE relaxation of the crystal, in VASP (8 atoms): 177 s on 32 vCPUs (AMD EPYC).", "RPBE single point of the closed cell, in VASP (48 atoms): 1,325 s on 32 vCPUs (AMD EPYC).", "RPBE single point of a slab, in VASP, 4 runs (48 atoms): 3,900 to 4,997 s each on 32 vCPUs (AMD EPYC, Intel Xeon).", "RPBE single point of a partly opened cut, in VASP (48 atoms): 1,131 s on 32 vCPUs (Intel Xeon).", "r²SCAN+rVV10 single point of the closed cell, in VASP (48 atoms): 1,545 s on 32 vCPUs (AMD EPYC).", "r²SCAN+rVV10 single point of a slab, in VASP, 2 runs (48 atoms): 3,843 to 4,215 s each on 32 vCPUs (AMD EPYC, Intel Xeon).", "r²SCAN+rVV10 single point of a partly opened cut, in VASP (48 atoms): 1,274 s on 32 vCPUs (AMD EPYC).", "r²SCAN phonons and stiffness of the unstrained crystal, in VASP (32 atoms): 6,782 s on 32 vCPUs (AMD EPYC)."]}